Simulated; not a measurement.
{"formula": "CaTa2O6", "space_group": "Pnma", "property": "vacancy", "of": {"defect": "O vacancy", "site": ["O", "8d", 0.024, 0.5406, 0.2711], "charge": 0}, "method": {"name": "r²SCAN supercell, relaxed in a fixed cell", "program": "dft", "known_error": "In 25 pure metals the vacancy's energy was 0.3 eV from the measured one on average and up to 1.1 eV off, and O's in twelve oxides 0.8 eV and up to 1.9; no alloy or metallic compound was checked, and of magnetic compounds only two oxides, whose O vacancies were 0.3 and 0.9 eV too high."}, "notes": ["It is in a supercell of 72 atoms that repeats every 9.2 Å.", "In the compound the chemical potential of O is at most its element's, and wherever it is lower, the vacancy costs less by as much.", "Only the neutral defect was calculated, though in a crystal with a gap a charged one may cost less.", "An element's sites are numbered in the order in which the structure lists them.", "The values leave out spin–orbit coupling.", "The remaining notes are on the crystal's structure and ground state.", "In a wide-gap oxide of Ti, V, Nb, Ta, Mo or W, the gap in r²SCAN is typically 0 to 15% below the measured edge of absorption, by our tests."], "structure": {"cell": {"a": 11.095, "b": 7.505, "c": 5.362}, "sites": [["Ca", "4c", 0.0418, 0.25, 0.0417], ["Ta", "8d", 0.1412, 0.5056, 0.5378], ["O", "4c", 0.1448, 0.25, 0.4479], ["O", "4c", 0.378, 0.25, 0.1629], ["O", "8d", 0.024, 0.5406, 0.2711], ["O", "8d", 0.2123, 0.061, 0.8702]], "relaxed_in": "r²SCAN", "starting_structure": "a measured one from the Crystallography Open Database"}, "values": {"formation_energy_with_its_atom_put_in_its_element_eV": 6.51, "the_same_with_no_atom_moved_eV": 6.62, "element_as": "O₂ molecules", "change_of_net_moment_muB": 0.0}, "ground_state": {"method": "r²SCAN", "program": "dft", "energy_above_hull_meV_per_atom": 0, "magnetic_order": "none"}, "notes_on_the_results": {"notes": ["Of the sites that DFT relaxed, the cheapest is O3.", "Relaxing moves the nearest atoms: 2 Ta by 0.01 Å outwards on average.", "The crystal's gap in r²SCAN is 4.09 eV, and the vacancy leaves 2.0 electrons in it, about 3.1 eV above the valence band.", "A learned potential (PET-OMat) gave DFT its first guesses, and found no other low minimum by pushing the atoms around this vacancy. Also relaxed: O1, 0.37 eV higher (its largest move is O's 0.11 Å and its highest filled level lies about 3.4 eV above the valence band); O4, 0.41 eV higher (its largest move is Ta's 0.21 Å and its highest filled level lies about 2.7 eV above the valence band); O2, 0.48 eV higher (its largest move is O's 0.10 Å and its highest filled level lies about 3.3 eV above the valence band)."]}, "run_times": {"this_property": ["The learned potential PET-OMat, relaxations of a supercell with a vacancy (71 atoms, 4 defect positions): 2.6 min on 16 vCPUs (AMD EPYC).", "r²SCAN relaxation in a fixed cell, 5 runs (8 k-points): from 25 s (72 atoms, 5 steps) to 1.7 min (71 atoms, 9 steps) on 16 vCPUs (AMD EPYC), summing to 5.2 min.", "r²SCAN single point, 13 runs (71 atoms): from 15 s (8 k-points) to 1.7 min (8 k-points, spin-polarised) on 16 vCPUs (AMD EPYC), summing to 7.9 min.", "r²SCAN single point, 2 runs (36 atoms): 16 s (16 k-points) and 22 s (32 k-points) on 4 vCPUs (AMD EPYC).", "Together these used 4.3 vCPU-hours.", "Its runs, timed or not, include those on the perfect crystal, but not any shared ones behind its element's energy."]}}